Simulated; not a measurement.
{"formula": "Y2SnSe4", "space_group": "Fd-3m", "property": "orbital make-up of the electronic states", "method": {"name": "r²SCAN+rVV10, with Löwdin's projections of the states", "program": "our DFT code", "known_error": "In our tests on 61 crystals, our DFT code and VASP agreed within 0.05 eV on a centre and 1 point on a share nine times in ten, but another choice of orbitals often changes a share by 10 to 60% of itself, and typically moves a centre by 0.1 eV, or by 0.3 for an early metal's d and 0.7 for a metal's p."}, "notes": ["Our DFT code projects the states on free atoms' orbitals, made orthogonal by Löwdin's method, and our own script averages over energy, so counts and shares are approximate.", "A shell's centre is the mean energy of the middle 80% of its filled states, over all its element's atoms, and its marks are the means around their 10% and 90% points. Its count includes its share of the bonds, so a formally empty shell has one too.", "Energies are from the valence-band top, and states are counted down to −17 eV. A shell may have gaps between its marks, so its centre is a mean and needn't be a level. Weight in a distant band can pull a mark far out, and the centre too.", "The shares of the highest filled and the lowest empty state are means over any states that are degenerate with them. Those within 0.3 eV can differ, since a flatter band nearby can outweigh that state.", "The rest of the states lies in shells that aren't named, such as most elements' outer s, or in no orbital, as between the atoms. Most metals' empty p shells aren't projected on, so their neighbours' counts and shares take in part of that weight.", "The d shell of Y is wide enough to take in part of the neighbours' states, so its weight in the filled states can be too high.", "These states are calculated without spin–orbit coupling, which would split Se 4p and Sn 5p.", "The remaining notes are on the crystal's structure and ground state.", "The gap in r²SCAN+rVV10 is typically 20 to 30% too narrow, by our tests."], "structure": {"origin_choice": 2, "cell": {"a": 11.976}, "sites": [["Y", "16c", 0, 0, 0], ["Sn", "8b", 0.375, 0.375, 0.375], ["Se", "32e", 0.2386, 0.2386, 0.2386]], "relaxed_in": "r²SCAN+rVV10", "starting_structure": "a calculated one from the Open Quantum Materials Database"}, "values": {"filled_shells": {"Y 4d": {"electrons_per_atom": 1.7, "centre_eV": null, "lower_mark_eV": null, "upper_mark_eV": -1.3}, "Sn 5s": {"electrons_per_atom": 1.9, "centre_eV": -5.81, "lower_mark_eV": -9.0, "upper_mark_eV": -0.3}, "Sn 5p": {"electrons_per_atom": 1.6, "centre_eV": null, "lower_mark_eV": null, "upper_mark_eV": -2.1}, "Se 4p": {"electrons_per_atom": 4.7, "centre_eV": -2.78, "lower_mark_eV": -4.3, "upper_mark_eV": -1.5}}, "shares_within_0.3_eV_of_the_valence_band_top_percent": {"Se 4p": 55, "Sn 5s": 22, "Y 4d": 15, "Sn 5p": 2, "the rest": 5}, "shares_within_0.3_eV_of_the_conduction_band_bottom_percent": {"Y 4d": 52, "Sn 5p": 35, "Se 4p": 4, "Sn 5s": 1, "the rest": 8}, "shares_of_the_highest_filled_state_percent": {"Se 4p": 59, "Sn 5s": 23, "Y 4d": 14, "the rest": 4}, "shares_of_the_lowest_empty_state_percent": {"Y 4d": 94, "Se 4p": 2, "the rest": 4}}, "ground_state": {"method": "r²SCAN+rVV10", "program": "our DFT code", "energy_above_hull_meV_per_atom": 84, "magnetic_order": "none"}, "notes_on_the_results": {"notes": ["Part of Y 4d lies far down, among the s bands, which pull its lower mark down to −11.6 eV, and can pull its centre too, which comes out at −3.66 eV, so neither is given as a value.", "Part of Sn 5p lies far down, among the s bands, which pull its lower mark down to −11.9 eV, and can pull its centre too, which comes out at −4.24 eV, so neither is given as a value."]}, "run_times": {"this_property": ["Our DFT code, r²SCAN+rVV10 single point with density of states (14 atoms, 4×4×4 k-mesh, 8×8×8 k-mesh for the density of states): 19 s on 16 vCPUs (AMD EPYC)."]}}